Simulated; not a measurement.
{"formula": "CsSnCl3", "space_group": "Pm-3m", "property": "relaxed structure and ground state", "method": {"name": "revPBE+D3", "program": "dft", "in_general": "The crystal is relaxed with density functional theory in a plane-wave PAW code, using revPBE+D3, with spin. That is revPBE, a GGA functional, with the D3(BJ) correction for dispersion forces. DFT starts from a learned potential's guess (PET-MAD or PET-OMat) where that lies near the starting structure, and from the starting structure too where the guess goes far. A few collinear magnetic orders are tried wherever a moment survives, and the relaxation keeps the starting symmetry unless such an order lowers it. All this is at 0 K, for perfectly ordered crystals, without zero-point energy, spin–orbit coupling or a Hubbard U."}, "values": {"volume_Å3_per_atom": 35.06, "density_g_per_cm3": 3.39, "formation_energy_eV_per_atom": -1.6, "band_gap_eV": 0.97, "least_direct_gap_eV": 0.97, "magnetic_order": "none"}, "structure": {"cell": {"a": 5.597}, "sites": [["Cs", "1a", 0, 0, 0], ["Sn", "1b", 0.5, 0.5, 0.5], ["Cl", "3c", 0, 0.5, 0.5]], "relaxed_in": "revPBE+D3", "starting_structure": "a calculated one from the Materials Project", "before_relaxation": {"space_group": "Pm-3m", "cell": {"a": 5.565}, "sites": [["Cs", "1a", 0, 0, 0], ["Sn", "1b", 0.5, 0.5, 0.5], ["Cl", "3c", 0, 0.5, 0.5]]}}, "notes_on_the_results": {"notes": ["Relaxed CsSnCl₃: space group Pm-3m, 5 atoms in the primitive cell, 35.06 Å³ per atom, 3.39 g/cm³", "Neighbours: Cs has 12 Cl at 3.96 Å [CsCl₁₂ cuboctahedron]. Sn has 6 Cl at 2.80 Å [SnCl₆ octahedron]. Cl has 2 Sn at 2.80 Å (180° apart) and 4 Cs at 3.96 Å.", "Formation energy: −1.600 eV per atom, from bcc Cs (space group Im-3m), white Sn (space group I4_1/amd; revPBE+D3 puts this form 96 meV per atom lower than grey Sn) and Cl₂ molecules.", "Magnetism: no moments survive from a start with parallel spins.", "Band gap (revPBE+D3): 0.97 eV, direct, at R."]}, "run_times": {"this_calculation": ["revPBE+D3 single point (5 atoms, 54 k-points, spin-polarised): 6 s on 4 vCPUs (Intel Xeon).", "revPBE+D3 relaxation, 2 runs (5 atoms, 4 steps): 7 s (108 k-points) and 16 s (256 k-points) on 4 vCPUs (Intel Xeon).", "revPBE+D3 single point with band energies, 2 runs (5 atoms, 128 k-points): 4 s (bands at 2 k-points) and 9 s (bands at 48 k-points) on 4 vCPUs (Intel Xeon).", "s-dftd3, D3 dispersion energies at several volumes (5 atoms): 1 s on 4 vCPUs (AMD EPYC).", "Together these used 2.9 vCPU-minutes."]}}